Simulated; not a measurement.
{"material": "HfO2 with Al on 6.25% of the cation sites and Mo on 3.12% of the cation sites, stress-free", "wanted": "its permittivity, stiffness and piezoelectric constants", "series": ["Fluorite oxides with 2 Al on cation sites and 1 Mo on cation sites, in a cell of 32 formula units, stress-free: the host changes", "HfO2 with 2 X on cation sites and 1 Mo on cation sites, in a cell of 32 formula units, stress-free: the element X changes", "HfO2 with 2n Al on cation sites and n Mo on cation sites, in a cell of 32 formula units, stress-free: the number n changes"], "method": "Plane-wave PAW DFT in our DFT code, at 0 K, in a neutral periodic cell of 32 formula units, Hf29Al2MoO64, with a smooth cutoff centred at 570 eV (510 in HSE06). Structures were searched with the learned potential PET-MAD, and relaxed on the forces of r²SCAN+rVV10. The cations are in one fixed quasi-random arrangement. The search for the tetragonal phase leans against forms in which Hf and Zr lose their eighth bond, so such a form can lie lower. The cell's edges are relaxed and its angles held, but for the monoclinic one. Values in r²SCAN, PBEsol, LDA and HSE06 are each relaxed again in that functional, on its own lattice. Gaps are between the last filled and the first empty level on four k-points that include Γ, after a search for lower electronic states. Optical permittivities and Born charges are by perturbation theory, on k-points that our DFT code refines. The ions' harmonic response, the stiffness and the Berry phases are by finite differences on the k-point (¼, ¼, ¼), and in HSE06 on those four points.", "definitions": "Permittivities are relative and at fixed strain, stiffnesses are at fixed field, and piezoelectric constants are the proper ones. All are those of one domain, with no part from moving walls, hopping defects or a change of phase. Axes 1, 2 and 3 are x, y and z, which lie along or near each cell's a, b and c. In the polar phase a is the long axis, and c points along the polarisation as counted from the fluorite structure. The tetragonal phase has a cell like the fluorite's, and its fourfold axis is that of its largest shift, which is usually a. d33f is along c, with the plane across it clamped. A mean is a third of the trace. The effective polar frequency is that at which one vibration with all the Born charges' strength would give the ions' part of the permittivity. The shifts are means along axis 3, for a field or a strain along it, and linearity is tested only there. Coordinations are Hoppe's effective ones.", "known_errors": ["Mean errors of r²SCAN+rVV10 against measurements at room temperature, with marks that were set beforehand: monoclinic and polar fluorites' static permittivity, 17% on 4 values (mark 25%); bulk yttria-stabilised zirconia's static permittivity, 21% on 4 values (mark 20%) and 44% on 1 change with doping, which misses; doped tetragonal and cubic films' static permittivity, 41% on 6 values (mark 25%), which misses; yttria-stabilised zirconia's optical permittivity, 9% on 1 value (mark 10%).", "For HfO2 and its alloys alone, the sizes were off by these amounts: static permittivity −31 to +145% (8 values).", "For ZrO2 and its alloys alone, the sizes were off by these amounts: static permittivity −11 to +27% (6 values); optical permittivity +9% (1 value).", "Laboratories differ by up to about half on these permittivities. Stiffnesses, piezoelectric constants, strained films and uncompensated vacancies weren't checked against measurements.", "Against denser k-meshes, in one or two doped cells, the semilocal permittivities, stiffnesses and e33 moved by 0.2% at most, and the shears' e by under 2%, but the one k-point splits tetragonal HfO2's two equal principal values by up to 6%.", "In 16 polar cells VASP, along our DFT code's patterns of shifts, differed on average by 2.9% in the ions' part of ε33, 3.7% in e33 and 0.6% in C33.", "In 3 doped hafnias, the standard deviation between two or three quasi-random arrangements was 0 to 2% in the monoclinic phase's mean static permittivity, 1 to 5% in the polar one's, 18 to 39% in the tetragonal one's and 7 to 43% in e33.", "In 5 doped zirconias, the standard deviation between two or three quasi-random arrangements was 0 to 1% in the monoclinic phase's mean static permittivity, 1 to 10% in the polar one's, 2 to 7% in the tetragonal one's and 3 to 32% in e33."], "doubts": ["Some of these results are doubtful; see the notes after them."], "phases": {"polar orthorhombic (Pca2₁)": {"mean_static_permittivity": {"r²SCAN+rVV10": 23.0, "r²SCAN": 25.4, "PBEsol": 24.2, "LDA": 22.5, "HSE06": 23.7}, "static_permittivity_11_22_33": {"r²SCAN+rVV10": [18.8, 25.0, 25.1], "r²SCAN": [19.6, 28.4, 28.3], "PBEsol": [20.0, 26.8, 25.9], "LDA": [19.0, 24.8, 23.6], "HSE06": [18.8, 26.4, 26.0]}, "mean_optical_permittivity": {"r²SCAN+rVV10": 4.79, "r²SCAN": 4.74, "PBEsol": 5.22, "LDA": 5.25, "HSE06": 4.41}, "e33_C_per_m2": {"r²SCAN+rVV10": -1.84, "r²SCAN": -2.42, "PBEsol": -1.75, "LDA": -1.71, "HSE06": -1.89}, "e31_C_per_m2": {"r²SCAN+rVV10": -2.79, "r²SCAN": -4.05, "PBEsol": -2.63, "LDA": -2.0, "HSE06": -3.15}, "e32_C_per_m2": {"r²SCAN+rVV10": -1.96, "r²SCAN": -2.46, "PBEsol": -1.85, "LDA": -1.66, "HSE06": -1.74}, "e15_C_per_m2": {"r²SCAN+rVV10": -0.47, "r²SCAN": -0.75, "PBEsol": -0.45, "LDA": -0.32, "HSE06": -0.66}, "e24_C_per_m2": {"r²SCAN+rVV10": 0.68, "r²SCAN": 0.45, "PBEsol": 0.73, "LDA": 0.78, "HSE06": 0.51}, "d33_pm_per_V": {"r²SCAN+rVV10": -2.4, "r²SCAN": -5.6, "PBEsol": -2.3, "LDA": -2.6, "HSE06": -3.1}, "d31_pm_per_V": {"r²SCAN+rVV10": -7.2, "r²SCAN": -21.3, "PBEsol": -6.9, "LDA": -3.8, "HSE06": -12.0}, "d32_pm_per_V": {"r²SCAN+rVV10": -2.1, "r²SCAN": -2.8, "PBEsol": -2.0, "LDA": -1.9, "HSE06": -0.6}, "d15_pm_per_V": {"r²SCAN+rVV10": -6.0, "r²SCAN": -19.4, "PBEsol": -6.1, "LDA": -3.6, "HSE06": -13.8}, "d24_pm_per_V": {"r²SCAN+rVV10": 7.7, "r²SCAN": 2.7, "PBEsol": 8.7, "LDA": 8.9, "HSE06": 5.7}, "d33f_pm_per_V": {"r²SCAN+rVV10": -4.69, "r²SCAN": -7.49, "PBEsol": -4.65, "LDA": -4.31, "HSE06": -4.98}, "C11_C22_C33_GPa": {"r²SCAN+rVV10": [326, 392, 396], "r²SCAN": [221, 364, 370], "PBEsol": [317, 376, 378], "LDA": [378, 400, 397], "HSE06": [251, 388, 387]}, "C23_C13_C12_GPa": {"r²SCAN+rVV10": [126, 90, 117], "r²SCAN": [103, 40, 69], "PBEsol": [123, 91, 117], "LDA": [135, 115, 146], "HSE06": [123, 61, 98]}, "C44_C55_C66_GPa": {"r²SCAN+rVV10": [91, 79, 122], "r²SCAN": [84, 52, 106], "PBEsol": [84, 74, 115], "LDA": [89, 88, 127], "HSE06": [86, 50, 103]}, "Hill_bulk_and_shear_moduli_GPa": {"r²SCAN+rVV10": [196, 108], "r²SCAN": [139, 90], "PBEsol": [191, 101], "LDA": [218, 111], "HSE06": [170, 91]}, "gap_eV": {"r²SCAN+rVV10": 2.18, "r²SCAN": 2.2, "PBEsol": 1.92, "LDA": 1.92, "HSE06": 3.44}, "lattice_constants_A": {"r²SCAN+rVV10": [5.239, 4.984, 5.024], "r²SCAN": [5.277, 4.999, 5.042], "PBEsol": [5.235, 4.985, 5.023], "LDA": [5.181, 4.944, 4.978], "HSE06": [5.284, 5.001, 5.046]}, "what_explains_them_in_r²SCAN+rVV10": {"volume_per_cation_site_A3": 32.8, "density_g_per_cm3": 10.047, "by_element": {"Al": {"coordination": 5.6, "bond_A": 1.962, "bader_charge_e": 2.6, "mean_born_charge_e": 3.45, "shift_against_O_pm_per_MV_per_cm": 0.47, "shift_against_O_pm_per_percent_of_strain": -0.52}, "Hf": {"coordination": 6.6, "bond_A": 2.123, "bader_charge_e": 2.73, "mean_born_charge_e": 5.2, "shift_against_O_pm_per_MV_per_cm": 0.82, "shift_against_O_pm_per_percent_of_strain": -1.21}, "Mo": {"coordination": 5.5, "bond_A": 1.921, "bader_charge_e": 2.86, "mean_born_charge_e": 6.38, "shift_against_O_pm_per_MV_per_cm": 1.16, "shift_against_O_pm_per_percent_of_strain": -1.77}, "O": {"coordination": 3.3, "bond_A": 2.102, "bader_charge_e": -1.36, "mean_born_charge_e": -2.57}}, "largest_shear_stress_that_the_held_shape_leaves_GPa": 1.7, "anions'_mean_polar_shift_A": 0.252, "effective_polar_frequency_per_cm": 298, "ions'_part_of_the_permittivity_33": {"linear": 20.4, "between fields of ±1 MV/cm": 20.4}, "with_the_ions_clamped": {"e33_C_per_m2": 0.59, "C33_GPa": 461}, "ions'_part_of_e33_C_per_m2": {"linear": -2.42, "between strains of ±0.5%": -2.43}}}, "tetragonal (P4₂/nmc)": {"mean_static_permittivity": {"r²SCAN+rVV10": 31.4, "r²SCAN": 25.1, "PBEsol": 27.1, "LDA": 44.6, "HSE06": 23.4}, "static_permittivity's_principal_values": {"r²SCAN+rVV10": [16.9, 30.4, 46.9], "r²SCAN": [16.9, 26.7, 31.6], "PBEsol": [17.9, 28.4, 34.9], "LDA": [19.2, 46.7, 67.7], "HSE06": [16.7, 24.7, 28.7]}, "mean_optical_permittivity": {"r²SCAN+rVV10": 4.7, "r²SCAN": 4.64, "PBEsol": 5.08, "LDA": 5.18, "HSE06": 4.34}, "Hill_bulk_and_shear_moduli_GPa": {"r²SCAN+rVV10": [81, 44]}, "gap_eV": {"r²SCAN+rVV10": 2.62, "r²SCAN": 2.61, "PBEsol": 2.3, "LDA": 2.35, "HSE06": 3.83}, "lattice_constants_A": {"r²SCAN+rVV10": [5.225, 5.051, 5.034], "r²SCAN": [5.253, 5.075, 5.047], "PBEsol": [5.224, 5.06, 5.036], "LDA": [5.147, 4.99, 4.998], "HSE06": [5.252, 5.08, 5.05]}, "share_of_Hf_and_Zr_with_eight_bonds_of_those_that_vacancies_allow": {"r²SCAN+rVV10": 0.45, "r²SCAN": 0.28, "PBEsol": 0.28, "LDA": 0.52, "HSE06": 0.21}, "what_explains_them_in_r²SCAN+rVV10": {"volume_per_cation_site_A3": 33.21, "density_g_per_cm3": 9.922, "by_element": {"Al": {"coordination": 4.0, "bond_A": 1.799, "bader_charge_e": 2.59, "mean_born_charge_e": 3.21, "shift_against_O_pm_per_MV_per_cm": 0.88}, "Hf": {"coordination": 6.3, "bond_A": 2.118, "bader_charge_e": 2.73, "mean_born_charge_e": 5.18, "shift_against_O_pm_per_MV_per_cm": 1.11}, "Mo": {"coordination": 4.9, "bond_A": 1.86, "bader_charge_e": 2.87, "mean_born_charge_e": 6.35, "shift_against_O_pm_per_MV_per_cm": 1.25}, "O": {"coordination": 3.0, "bond_A": 2.08, "bader_charge_e": -1.36, "mean_born_charge_e": -2.55}}, "largest_shear_stress_that_the_held_shape_leaves_GPa": 0.4, "anions'_mean_tetragonal_shift_along_a_b_c_A": [0.35, 0.01, 0.04], "effective_polar_frequency_per_cm": 241, "ions'_part_of_the_permittivity_33": {"linear": 26.3, "between fields of ±1 MV/cm": 26.6}}}, "monoclinic (P2₁/c)": {"mean_static_permittivity": {"r²SCAN+rVV10": 18.0, "r²SCAN": 18.4, "PBEsol": 19.0, "LDA": 18.2, "HSE06": 17.9}, "static_permittivity's_principal_values": {"r²SCAN+rVV10": [14.7, 18.7, 20.7], "r²SCAN": [15.1, 19.0, 21.2], "PBEsol": [15.6, 19.6, 21.8], "LDA": [14.9, 18.8, 20.9], "HSE06": [14.9, 18.3, 20.5]}, "mean_optical_permittivity": {"r²SCAN+rVV10": 4.64, "r²SCAN": 4.6, "PBEsol": 5.04, "LDA": 5.08, "HSE06": 4.3}, "Hill_bulk_and_shear_moduli_GPa": {"r²SCAN+rVV10": [198, 95]}, "gap_eV": {"r²SCAN+rVV10": 2.05, "r²SCAN": 2.1, "PBEsol": 1.78, "LDA": 1.76, "HSE06": 3.31}, "lattice_constants_A": {"r²SCAN+rVV10": [5.281, 5.071, 5.128], "r²SCAN": [5.311, 5.091, 5.128], "PBEsol": [5.278, 5.073, 5.13], "LDA": [5.219, 5.025, 5.096], "HSE06": [5.313, 5.1, 5.124]}, "what_explains_them_in_r²SCAN+rVV10": {"angles_deg": [90.0, 90.0, 99.0], "volume_per_cation_site_A3": 33.91, "density_g_per_cm3": 9.717, "by_element": {"Al": {"coordination": 5.2, "bond_A": 1.937, "bader_charge_e": 2.6, "mean_born_charge_e": 3.46, "shift_against_O_pm_per_MV_per_cm": 0.67}, "Hf": {"coordination": 6.6, "bond_A": 2.118, "bader_charge_e": 2.72, "mean_born_charge_e": 5.14, "shift_against_O_pm_per_MV_per_cm": 0.52}, "Mo": {"coordination": 5.7, "bond_A": 1.935, "bader_charge_e": 2.85, "mean_born_charge_e": 6.15, "shift_against_O_pm_per_MV_per_cm": 0.47}, "O": {"coordination": 3.3, "bond_A": 2.1, "bader_charge_e": -1.36, "mean_born_charge_e": -2.53}}, "largest_shear_stress_that_the_held_shape_leaves_GPa": 0.9, "effective_polar_frequency_per_cm": 342, "ions'_part_of_the_permittivity_33": {"linear": 13.9, "between fields of ±1 MV/cm": 14.0}}}}, "changes": {"from": "HfO2, stress-free", "the polar phase's mean static permittivity": {"r²SCAN+rVV10": 2.1, "r²SCAN": 3.8, "PBEsol": 1.9, "LDA": 1.4, "HSE06": 2.9, "methods_agree_on_the_sign": "yes"}, "the polar phase's e33, in C/m²": {"r²SCAN+rVV10": -0.44, "r²SCAN": -1.15, "PBEsol": -0.41, "LDA": -0.24, "HSE06": -0.59, "methods_agree_on_the_sign": "yes"}, "the polar phase's d33 with its plane clamped, in pm/V": {"r²SCAN+rVV10": -1.27, "r²SCAN": -4.39, "PBEsol": -1.23, "LDA": -0.67, "HSE06": -1.87, "methods_agree_on_the_sign": "yes"}, "the tetragonal phase's mean static permittivity": {"r²SCAN+rVV10": -48.2, "r²SCAN": -97.0, "PBEsol": -58.3, "LDA": -11.6, "HSE06": -57.9, "methods_agree_on_the_sign": "yes"}, "the monoclinic phase's mean static permittivity": {"r²SCAN+rVV10": 0.7, "r²SCAN": 0.8, "PBEsol": 0.8, "LDA": 0.7, "HSE06": 0.9, "methods_agree_on_the_sign": "yes"}}, "r²SCAN+rVV10_structure_of_the_polar_phase": {"cell_A": [[10.479, 0.0, 0.0], [0.0, 9.968, 0.0], [0.0, 0.0, 10.049]], "fractional_positions": {"Al": "0.9709 0.0043 0.9865; 0.4676 0.5042 0.4854", "Hf": "0.9822 0.9875 0.5041; 0.0170 0.7638 0.7583; 0.0168 0.7632 0.2488; 0.9856 0.4895 0.0009; 0.9923 0.4914 0.4977; 0.0202 0.2525 0.7466; 0.0161 0.2503 0.2438; 0.7642 0.9888 0.7522; 0.7708 0.9935 0.2481; 0.7401 0.7619 0.0073; 0.7299 0.7536 0.4992; 0.7665 0.4919 0.2538; 0.7285 0.2547 0.0059; 0.7389 0.2583 0.4992; 0.4888 0.9908 0.9975; 0.4849 0.9933 0.5014; 0.5100 0.7515 0.7402; 0.5163 0.7570 0.2512; 0.4821 0.4903 0.0064; 0.5162 0.2610 0.7508; 0.5153 0.2665 0.2621; 0.2653 0.9905 0.7556; 0.2694 0.9897 0.2491; 0.2345 0.7598 0.0019; 0.2318 0.7582 0.5020; 0.2728 0.4920 0.7459; 0.2637 0.4911 0.2508; 0.2311 0.2517 0.0003; 0.2388 0.2565 0.4961", "Mo": "0.7712 0.4905 0.7513", "O": "0.8635 0.8541 0.8749; 0.8816 0.8498 0.6262; 0.8648 0.8545 0.3749; 0.8941 0.8643 0.1199; 0.9311 0.5844 0.8157; 0.8141 0.5829 0.5852; 0.9308 0.5933 0.3271; 0.8193 0.5906 0.0739; 0.8538 0.3622 0.8675; 0.8965 0.3591 0.6249; 0.8665 0.3557 0.3739; 0.8830 0.3528 0.1209; 0.9318 0.0907 0.8241; 0.8176 0.0900 0.5767; 0.9325 0.0907 0.3273; 0.8216 0.0893 0.0669; 0.6151 0.8771 0.8725; 0.6332 0.8882 0.6244; 0.6168 0.8954 0.3757; 0.6399 0.8951 0.1249; 0.6916 0.6385 0.8141; 0.5640 0.6456 0.5648; 0.6853 0.6616 0.3185; 0.5711 0.6583 0.0695; 0.6160 0.3966 0.8816; 0.6662 0.3827 0.6497; 0.6088 0.4016 0.3984; 0.6316 0.3950 0.1352; 0.6791 0.1527 0.8302; 0.5710 0.1604 0.5729; 0.6857 0.1649 0.3196; 0.5666 0.1593 0.0775; 0.3640 0.8544 0.8747; 0.3825 0.8560 0.6255; 0.3664 0.8548 0.3760; 0.3938 0.8564 0.1237; 0.4349 0.5909 0.8274; 0.3212 0.5930 0.5680; 0.4330 0.5897 0.3205; 0.3165 0.5901 0.0740; 0.3648 0.3529 0.8749; 0.4077 0.3733 0.6218; 0.3651 0.3630 0.3791; 0.3821 0.3513 0.1283; 0.4357 0.0886 0.8192; 0.3193 0.0925 0.5758; 0.4342 0.0945 0.3268; 0.3194 0.0854 0.0671; 0.1061 0.9013 0.8917; 0.1318 0.8942 0.6336; 0.1154 0.8961 0.3814; 0.1501 0.8766 0.1400; 0.1825 0.6607 0.8198; 0.0656 0.6593 0.5760; 0.1792 0.6554 0.3277; 0.0666 0.6543 0.0711; 0.1115 0.3917 0.8727; 0.1459 0.3909 0.6220; 0.1142 0.3900 0.3718; 0.1324 0.3890 0.1226; 0.1863 0.1610 0.8177; 0.0690 0.1574 0.5688; 0.1858 0.1600 0.3169; 0.0653 0.1429 0.0670"}}, "notes_on_the_results": {"doubts": ["The polar phase's softest strain has a modulus of 79 GPa in r²SCAN+rVV10, 43 GPa in r²SCAN, 74 GPa in PBEsol, 86 GPa in LDA and 48 GPa in HSE06, so the constants d that involve it are uncertain.", "In every method the tetragonal cell has distorted with the cell's own period, and only 21 to 52% of the Hf and Zr that could have eight bonds keep them. That can halve its permittivity.", "The methods disagree widely on the tetragonal phase's mean static permittivity: from 23.4 to 44.6.", "The tetragonal phase's atoms moved further after its cell was relaxed, which leaves a stress of 0.4 GPa in LDA."]}, "run_times": ["one phase's search with PET-MAD, and its r²SCAN+rVV10 relaxations in our DFT code, 6 runs (96 atoms): 258 to 1,083 s each on 8 vCPUs (AMD EPYC, Intel Xeon).", "r²SCAN+rVV10 relaxations and responses to fields and strains, for 3 phases, in our DFT code (96 atoms): 7,168 s on 16 vCPUs (Intel Xeon).", "the phases relaxed again in r²SCAN, in our DFT code, with steps from PET-MAD (96 atoms): 307 s on 8 vCPUs (AMD EPYC).", "r²SCAN relaxations and responses to fields and strains, for 3 phases, in our DFT code (96 atoms): 2,960 s on 16 vCPUs (Intel Xeon).", "the phases relaxed again in PBEsol, in our DFT code, with steps from PET-MAD (96 atoms): 153 s on 8 vCPUs (AMD EPYC).", "PBEsol relaxations and responses to fields and strains, for 3 phases, in our DFT code (96 atoms): 1,520 s on 16 vCPUs (AMD EPYC).", "the phases relaxed again in LDA, in our DFT code, with steps from PET-MAD (96 atoms): 252 s on 8 vCPUs (Intel Xeon).", "LDA relaxations and responses to fields and strains, for 3 phases, in our DFT code (96 atoms): 1,699 s on 16 vCPUs (AMD EPYC).", "HSE06 relaxations and responses to fields and strains, for 3 phases, in our DFT code (96 atoms): 549 s on one H100."]}